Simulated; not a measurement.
{"formula": "Li2EuGeS4", "space_group": "I-42m", "property": "relaxed structure and ground state", "method": {"name": "BLYP", "program": "dft", "in_general": "The crystal is relaxed with density functional theory in a plane-wave PAW code, using BLYP, a GGA functional, with spin. DFT starts from a learned potential's guess (PET-MAD or PET-OMat) where that lies near the starting structure, and from the starting structure too where the guess goes far. A few collinear magnetic orders are tried wherever a moment survives, and the relaxation keeps the starting symmetry unless such an order lowers it. All this is at 0 K, for perfectly ordered crystals, without zero-point energy, spin–orbit coupling, a Hubbard U or long-range dispersion forces."}, "notes": ["Eu's 4f electrons are in the valence. Functionals often place such levels poorly, and we haven't tested BLYP on them."], "structure": {"cell": {"a": 6.593, "c": 8.147}, "sites": [["Li", "4d", 0, 0.5, 0.25], ["Eu", "2a", 0, 0, 0], ["Ge", "2b", 0, 0, 0.5], ["S", "8i", 0.1994, 0.1994, 0.3396]], "relaxed_in": "BLYP", "starting_structure": "a measured one from the Crystallography Open Database", "before_relaxation": {"space_group": "I-42m", "cell": {"a": 6.545, "c": 7.696}, "sites": [["Li", "4d", 0, 0.5, 0.25], ["Eu", "2a", 0, 0, 0], ["Ge", "2b", 0, 0, 0.5], ["S", "8i", 0.1964, 0.1964, 0.3364]]}}, "values": {"volume_Å3_per_atom": 22.13, "density_g_per_cm3": 3.44, "formation_energy_eV_per_atom": -1.297, "band_gap_eV": 0.21, "least_direct_gap_eV": 0.22, "magnetic_order": "antiferromagnetic", "net_spin_moment_μB_per_formula_unit": 0.0, "largest_atomic_spin_moment_μB": 6.84}, "measured": ["Measured at an unlisted temperature: a = 6.545 Å and c = 7.696 Å (Aitken et al., Chemistry of Materials, 2001; COD 4000111). The relaxed volume is 7.4% larger. In the measured cell, the relaxed fractional coordinates put every atom within 0.04 Å of its measured place."], "notes_on_the_results": {"notes": ["Relaxed Li₂EuGeS₄: space group I-42m, 8 atoms in the primitive cell, 22.13 Å³ per atom, 3.44 g/cm³", "Neighbours: Li has 4 S at 2.49 Å [LiS₄, with angles of 95 and 146°]. Eu has 8 S (4 at 3.09 and 4 at 3.33 Å) [EuS₈ triangular dodecahedron]. Ge has 4 S at 2.27 Å [GeS₄ tetrahedron]. S has 1 Ge at 2.27 Å, 2 Li at 2.49 Å and 2 Eu at 3.09 and 3.33 Å. The shortest Li–Eu distance is 3.87 Å and Li–Ge 3.87 Å.", "Formation energy: −1.297 eV per atom, from bcc Li (space group Im-3m), bcc Eu (space group Im-3m, antiferromagnetic in BLYP), Ge (space group Fd-3m) and orthorhombic S₈ (space group Fddd).", "Magnetism: undecided, since the lowest states are too close to rank with confidence. One has a net moment of 7.0 μB per formula unit, and the results here are for another, which is antiferromagnetic, with no net moment. Spins are opposed in half of the Eu–Eu pairs at 6.19 Å and in half at 6.59 Å. The spins form alternating (101) layers, 5.1 Å apart. The pairs that S bridges at over 140° are Eu–S–Eu at 6.19 Å (149°), half opposed. The moments within atomic spheres, whose radii are about 0.4 of each atom's shortest bond and so grow with it, are Eu ±6.84 μB.", "This is the lowest state found from four collinear starts. On the structure relaxed from parallel spins, rougher runs with fewer k-points give the states these energies in meV per Eu, by the share of Eu–Eu pairs that are opposed: this order (half at 6.19 Å and half at 6.59 Å), −1.2; half at 6.19 Å and all at 6.59 Å, −1.0; all at 6.19 Å and none at 6.59 Å, −0.5; parallel, 0. With the full k-points, and relaxed only where that promised a gain, this state lies 1.0 meV per Eu below parallel spins. This order promised next to none, so its structure is the one to which the parallel start relaxed. The gap depends on the order: in BLYP and on the same k-points, the other state, with a net moment of 7.0 μB per formula unit, has a gap that is 0.09 eV narrower.", "Band gap (BLYP): 0.21 eV, indirect. The least direct gap is 0.22 eV. That is in the zone of the magnetic cell, which is twice as large as the crystal's primitive cell and folds its bands."]}, "run_times": {"this_calculation": ["The learned potential PET-OMat, first guess at the structure, which DFT may not use (8 atoms): 9 s on 4 vCPUs (Intel Xeon).", "BLYP single point, 7 runs (spin-polarised): from 7 s (16 atoms, 32 k-points, light settings) to 14 s (8 atoms, 4×4×4 k-mesh, light settings) on 4 vCPUs (AMD EPYC), summing to 63 s.", "BLYP single point (16 atoms, 108 k-points, spin-polarised): 11 s on 16 vCPUs (AMD EPYC).", "BLYP relaxation, 2 runs (8 atoms, 5×5×5 k-mesh, spin-polarised): 14 s (2 steps) and 21 s (7 steps) on 4 vCPUs (AMD EPYC).", "BLYP single point with band energies, 3 runs (16 atoms, 108 k-points, spin-polarised): from 10 s (bands at 15 k-points) to 24 s (bands at 121 k-points) on 16 vCPUs (AMD EPYC), summing to 49 s.", "Together these used 23 vCPU-minutes."]}}